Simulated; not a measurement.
{"subject": "Segregation of C as an interstitial to the coincidence interface of tetragonal MoSi2(110) with two sheets of graphene", "series": ["Guests as interstitials at the coincidence interface of tetragonal MoSi2(110) with two sheets of graphene, in which the guest changes", "C as an interstitial at the interfaces of MoSi2 (C11b), in which the other material or the faces that meet changes"], "method": "Plane-wave PAW r²SCAN+rVV10 in our DFT code, at a cutoff of 450 eV, with no spin–orbit coupling, zero-point energy or entropy. The periodic cell has 124 sites and one guest for every 0.71 nm² of the interface, 9.0 Å from its images. Its size is fixed, and its second interface, whose atoms are held, is 14.6 Å away across the MoSi2. The learned potential PET-MAD proposed forms at the interface from 66 starts. r²SCAN+rVV10 relaxed 9 of those forms, mostly the likeliest to be lowest. The perfect crystal, in a cell of 81 sites, was searched likewise. Throughout, the perfect crystal included, the guest is an added atom. It may prefer another sort of site, which isn't compared here. A guest beside a vacancy wasn't tried, and a large one may lie lower there. Nor was it tried on the sites of the C or inside that, where it may lie lower. Relaxations ran to 0.015 eV/Å, looser than the program's default, on 6 k-points with a Gaussian smearing of 0.25 eV. Each energy is a single point on 36 k-points, at a smearing of 0.15 eV, with a search for lower electronic states, extrapolated to no smearing. In those the program solves a few k-points and interpolates to the rest, which isn't its default, and the search's trials take a coarser mesh. The other cells' meshes are about as dense. The other methods are such single points on r²SCAN+rVV10's lowest structures, scaled to their own volume of MoSi2: rev-vdW-DF2 (390 eV, lengths × 1.0065) and RPBE+D4 (390 eV, lengths × 0.9919). Neighbours are an element's atoms up to 1.25 times as far as its nearest. A segregation energy is a form's energy less that of the guest's lowest form in the perfect crystal, so a negative one means that the interface binds it. The perfect crystal's two low forms were also relaxed in r²SCAN in a cell of 432 sites, where that method puts the other one lower. That changes its lowest energy by -0.12 eV in r²SCAN, -0.03 eV in RPBE and -0.03 eV in rev-vdW-DF2, and the segregation energies count from there. r²SCAN+rVV10 takes r²SCAN's change. RPBE+D4 takes RPBE's change. Whether the guest would dissolve or precipitate isn't tested.", "known_errors": "In our tests on 6 cases at interfaces, twice the area moved the lowest segregation energy by 0.04 eV on average (8% of the mean size, and at most 0.11 eV), and the change in the work of separation by 0.07 eV on average (8% of the mean size, and at most 0.18 eV). Harder searches on other potentials found a form over 0.05 eV lower, in the bulk or at the interface, in none of 20 random cases, and on the faces in 4 of 20. None of those tests had a compound wire or SiO2. An added guest in a conducting compound has many forms. In MoSi2 and WSi2 a defect's energy can converge slowly with the cell's size. So a weak binding's sign may differ at a lower coverage. ", "lab_check": "Too few measurements could be compared to pass or fail our segregation energies at interfaces. Against the only one, a loosely measured enthalpy at Al's interface with Al₂O₃, r²SCAN bound the guest too weakly, by 57% of the measured size.", "clean_interface": {"method": "r²SCAN+rVV10", "surface_cells_of_wire_and_partner": [4, 13], "angle_between_their_shortest_lattice_vectors_deg": 13.9, "wire_strain_percent": 0, "partner_principal_strains_percent": [2.1, 1.8], "wire_thickness_A": 14.6, "partner_thickness_A": 6.7, "wire_atoms_in_a_full_layer": 12, "wire_atoms_added_at_the_interface": 0, "wires_outer_layers": [{"atoms": 12, "spacing_from_the_partners_first_layer_A": 3.38}], "pairs_across_the_interface": {"Mo-C": {"shortest_A": 3.4}, "Si-C": {"shortest_A": 3.37}}, "work_of_separation_J_m2": 0.48, "work_of_parting_one_layer_within_the_wire_J_m2": 4.67, "found_by": "learned potentials' searches over translations and the number of the wire's formula units, with the lowest forms relaxed in r²SCAN+rVV10. The orientation and termination were chosen, and the interface was kept sharp."}, "doubts": ["Some of these results are doubtful; see the notes after them."], "in_the_perfect_crystal": [{"form": "interstitial", "r²SCAN+rVV10": {"nearest_site_of_the_clean_cell_A": 1.61, "guest_to_neighbours_A": {"Si": [1.84, 1.84, 1.95], "Mo": [2.03, 2.18]}, "guest_Voronoi_volume_A3": 8.3, "largest_move_of_the_host_A": 0.24, "guest_Bader_charge_e": -2.57, "guest_Hirshfeld_moment_muB": 0.0}, "rev-vdW-DF2": {"guest_Hirshfeld_moment_muB": 0.0}, "RPBE+D4": {"guest_Hirshfeld_moment_muB": 0.0}}, {"form": "interstitial", "r²SCAN+rVV10": {"nearest_site_of_the_clean_cell_A": 1.28, "guest_to_neighbours_A": {"Si": [1.7, 1.7], "Mo": [2.23, 2.23, 2.29, 2.29]}, "guest_Voronoi_volume_A3": 8.7, "largest_move_of_the_host_A": 0.42, "guest_Bader_charge_e": -2.61, "guest_Hirshfeld_moment_muB": 0.0, "above_the_lowest_eV": 0.06}}], "at_the_interface": [{"form": "interstitial, 0.9 Å from the plane", "such_places_per_nm2": 1.42, "r²SCAN+rVV10": {"nearest_site_of_the_clean_cell_A": 1.54, "guest_to_neighbours_A": {"Si": [1.77, 1.77], "Mo": [2.33, 2.36]}, "guest_Voronoi_volume_A3": 12.7, "largest_move_of_the_host_A": 0.28, "guest_Bader_charge_e": -2.26, "guest_Hirshfeld_moment_muB": 0.0, "segregation_energy_eV": -3.91}, "rev-vdW-DF2": {"guest_Hirshfeld_moment_muB": 0.0}, "RPBE+D4": {"guest_Hirshfeld_moment_muB": 0.0}}, {"form": "interstitial, 0.9 Å from the plane", "such_places_per_nm2": 1.42, "r²SCAN+rVV10": {"nearest_site_of_the_clean_cell_A": 1.53, "guest_to_neighbours_A": {"Si": [1.77, 1.77], "Mo": [2.33, 2.36]}, "guest_Voronoi_volume_A3": 12.7, "largest_move_of_the_host_A": 0.28, "guest_Bader_charge_e": -2.26, "guest_Hirshfeld_moment_muB": 0.0, "segregation_energy_eV": -3.9}}, {"form": "interstitial, 0.9 Å from the plane", "such_places_per_nm2": 1.42, "r²SCAN+rVV10": {"nearest_site_of_the_clean_cell_A": 1.54, "guest_to_neighbours_A": {"Si": [1.77, 1.77], "Mo": [2.34, 2.34]}, "guest_Voronoi_volume_A3": 12.7, "largest_move_of_the_host_A": 0.27, "guest_Bader_charge_e": -2.26, "guest_Hirshfeld_moment_muB": 0.0, "segregation_energy_eV": -3.89}}, {"form": "interstitial, 0.9 Å from the plane", "such_places_per_nm2": 1.42, "r²SCAN+rVV10": {"nearest_site_of_the_clean_cell_A": 1.53, "guest_to_neighbours_A": {"Si": [1.77, 1.77], "Mo": [2.34, 2.35]}, "guest_Voronoi_volume_A3": 12.7, "largest_move_of_the_host_A": 0.28, "guest_Bader_charge_e": -2.26, "guest_Hirshfeld_moment_muB": 0.0, "segregation_energy_eV": -3.89}}, {"form": "interstitial, 0.9 Å from the plane", "such_places_per_nm2": 1.42, "r²SCAN+rVV10": {"nearest_site_of_the_clean_cell_A": 1.54, "guest_to_neighbours_A": {"Si": [1.77, 1.77], "Mo": [2.33, 2.34]}, "guest_Voronoi_volume_A3": 12.8, "largest_move_of_the_host_A": 0.27, "guest_Bader_charge_e": -2.26, "guest_Hirshfeld_moment_muB": 0.0, "segregation_energy_eV": -3.88}}, {"form": "interstitial, 0.9 Å from the plane", "such_places_per_nm2": 1.42, "r²SCAN+rVV10": {"nearest_site_of_the_clean_cell_A": 1.53, "guest_to_neighbours_A": {"Si": [1.77, 1.77], "Mo": [2.33, 2.34]}, "guest_Voronoi_volume_A3": 12.8, "largest_move_of_the_host_A": 0.27, "guest_Bader_charge_e": -2.27, "guest_Hirshfeld_moment_muB": 0.0, "segregation_energy_eV": -3.86}}], "lowest_form": {"segregation_energy_eV": {"r²SCAN+rVV10": -3.91, "rev-vdW-DF2": -3.5, "RPBE+D4": -3.64}, "agreement": "The methods agree on the sign. In r²SCAN+rVV10, rev-vdW-DF2 and RPBE+D4 the interface binds the guest. They span 0.41 eV, or 10% of the largest.", "second_code": "On the same structures and the relaxations' k-points, VASP's r²SCAN+rVV10 differs from our DFT code's by -0.011 eV, or 0.3% of the value."}, "cohesion": {"method": "The cell is parted between its two materials by 13 Å of vacuum, with a dipole correction, and relaxed. The change in the work of separation is the guest's energy on the faces less that in its lowest form at the interface (Rice and Wang's measure), so a positive one strengthens it and a negative one embrittles it. This is ideal brittle parting, with no plasticity, and it matters only as far as the guest gathers there. r²SCAN+rVV10 relaxed 4 of the potential's forms on the faces. The two materials stay joined at the cell's second interface.", "lab_check": "This sort missed its lab check, of the sign of a guest's effect on adhesion. With the guest in the lowest form that counted on either face, r²SCAN (in some cases r²SCAN+rVV10) had the right sign in 12 of 13 cases where it lowers a measured adhesion, and in 6 of 11 where it raises one (3 of 11 before we found values on oxides' faces unsound, and stopped counting them). With the guest kept on the wire's face those were 9 of 13 and 9 of 11. Most of the measurements are loose, and a bare face can be far more reactive than a real one.", "doubts": ["Some of these results are doubtful; see the notes after them."], "with_the_guest_on_the_face_of_the_wire": {"form": "added, 0.9 Å beyond the outermost plane of the face of MoSi2", "r²SCAN+rVV10": {"guest_to_neighbours_A": {"Si": [1.78, 1.78], "Mo": [2.37, 2.37]}, "largest_move_of_the_host_A": 0.27, "guest_Bader_charge_e": -2.28, "guest_Hirshfeld_moment_muB": 0.0, "change_in_work_function_eV": 0.47, "segregation_energy_eV": -4.16}, "rev-vdW-DF2": {"guest_Hirshfeld_moment_muB": 0.0}, "RPBE+D4": {"guest_Hirshfeld_moment_muB": 0.0}, "change_in_work_of_separation_eV_per_guest": {"r²SCAN+rVV10": -0.25, "rev-vdW-DF2": -0.2, "RPBE+D4": -0.3}, "at_this_coverage": {"r²SCAN+rVV10": {"J_m2": -0.06, "percent_of_the_clean_work": -11.8}}, "agreement": "The methods agree on the sign. In r²SCAN+rVV10, rev-vdW-DF2 and RPBE+D4 it lowers the work of separation of the interface. They span 0.10 eV, or 33% of the largest."}, "with_the_guest_on_the_face_of_the_other_material": {"form": "added, 1.6 Å beyond the outermost plane of the face of C", "r²SCAN+rVV10": {"guest_to_neighbours_A": {"C": [1.5, 1.51]}, "largest_move_of_the_host_A": 0.34, "guest_Bader_charge_e": -0.04, "guest_Hirshfeld_moment_muB": 0.32, "change_in_work_function_eV": 1.2, "segregation_energy_eV": 1.92}, "rev-vdW-DF2": {"guest_Hirshfeld_moment_muB": 0.24}, "RPBE+D4": {"guest_Hirshfeld_moment_muB": 0.25}, "change_in_work_of_separation_eV_per_guest": {"r²SCAN+rVV10": 5.84, "rev-vdW-DF2": 5.55, "RPBE+D4": 5.65}, "at_this_coverage": {"r²SCAN+rVV10": {"J_m2": 1.33, "percent_of_the_clean_work": 276.3}}, "agreement": "The methods agree on the sign. In r²SCAN+rVV10, rev-vdW-DF2 and RPBE+D4 it raises the work of this parting, which isn't the easiest. They span 0.29 eV, or 5% of the largest."}, "notes_on_the_results": {"doubts": ["In r²SCAN+rVV10, on the faces, the final single point has forces of up to 0.40 eV/Å, so the form may lie somewhat lower."]}}, "structure": {"about": "The lowest form at the interface, relaxed in r²SCAN+rVV10, in Å, from the guest outwards. The interface is normal to z.", "cell": [[9.019, 0.0, 0.0], [4.488, 7.823, 0.0], [0.143, -0.216, 21.327]], "atoms": "C 0.00 0.00 0.00; Si 1.37 -0.79 -0.79; Si -1.36 0.82 -0.78; Mo -1.06 -1.89 -0.88; Mo 1.07 1.91 -0.87; C -0.23 -0.51 2.72; C 0.81 0.49 2.72; C -1.61 -0.11 2.70; Si 0.00 -1.29 -3.04; C 0.12 -1.92 2.69; Si 0.01 1.32 -3.03; C 0.46 1.89 2.68; C 2.20 0.09 2.68; Si -3.38 -0.60 -0.79; Si 3.40 0.64 -0.79; C -1.96 1.29 2.66; Si 1.14 -3.29 -0.80; Si -1.12 3.32 -0.80; C -0.93 2.29 2.66; Mo -2.26 0.03 -3.08; Mo 2.27 0.01 -3.07; C 1.51 -2.32 2.67; C 2.55 -1.32 2.66; C -2.65 -1.11 2.66; C -0.91 -2.92 2.66; C 1.50 2.90 2.65; C -2.30 -2.52 2.64; C 3.24 1.09 2.65; Si -2.23 -2.58 -3.03; C -3.35 1.69 2.62; Si 2.24 2.61 -3.03; Si 2.29 -2.59 -3.04; Si -2.27 2.63 -3.04; C 2.89 2.50 2.65; C -1.28 3.70 2.64; Si -3.33 -3.31 -0.82; Si 3.35 3.34 -0.82; C -4.04 -0.71 2.64; C 1.86 -3.72 2.65; Mo 0.00 3.93 -3.08; C 4.63 0.69 2.64; Si 1.14 -0.63 -5.31; Si -1.13 0.66 -5.31; C -3.34 -3.52 2.64; Si -4.50 -1.30 -3.05; Si 4.51 1.33 -3.05; Mo -1.11 -1.94 -5.31; Mo 1.12 1.97 -5.31; C 3.92 3.50 2.65; Mo -5.54 -1.97 -0.90; C -5.08 -1.72 2.62; Mo 5.56 2.00 -0.89; C 0.87 0.48 5.90; C -0.51 0.88 5.92; C 1.22 -0.92 5.91; C -1.55 -0.12 5.93; C 0.18 -1.93 5.91; C -1.20 -1.53 5.91; C -4.73 -3.12 2.64; Si -3.37 -0.63 -5.31; Si 1.13 -3.25 -5.31; Si 3.38 0.66 -5.31; Si -1.12 3.28 -5.31; C 1.91 1.48 5.89; C -0.87 2.28 5.92; C 2.61 -1.33 5.91; Mo -3.38 1.97 -5.32; C -2.95 0.28 5.92; C 5.31 3.10 2.63; Mo 4.50 3.93 -3.08; C 1.56 2.89 5.91; C 0.17 3.29 5.93; C -2.24 -2.53 5.91; C 0.54 -3.33 5.93; C 3.30 1.08 5.89; C -2.26 2.68 5.91; C 3.65 -0.32 5.90; C -3.30 1.68 5.89; Si -3.37 -3.25 -5.31; Si 3.38 3.28 -5.31; C 2.96 -2.73 5.91; C -3.98 -0.73 5.90; C -3.63 -2.13 5.91; C 1.92 -3.73 5.91; C -1.89 -3.93 5.91; C 4.34 2.08 5.90; Si 0.00 -1.29 -7.56; Si 0.01 1.32 -7.56; Mo -2.25 0.02 -7.57; Mo 2.26 0.02 -7.57; C 3.99 3.49 5.93; Mo -5.63 -1.94 -5.32; C -4.67 -3.13 5.92; Si -2.24 -2.59 -7.56; Si 2.27 -2.59 -7.56; Si 2.24 2.62 -7.56; Si -2.26 2.62 -7.56; Mo -0.01 3.93 -7.57; Si -4.51 -1.29 -7.56; Si 4.52 1.33 -7.56; Si 0.17 1.13 9.27; Si 0.12 -1.51 9.28; Mo -2.11 -0.19 9.32; Mo 2.41 -0.20 9.33; Mo 4.50 3.93 -7.57; Si -2.15 2.40 9.26; Si 2.36 2.40 9.28; Si -2.08 -2.78 9.26; Si 1.15 -0.63 -9.84; Si -1.14 0.66 -9.84; Si 2.44 -2.79 9.27; Mo 0.14 3.71 9.32; Mo -1.12 -1.94 -9.80; Mo 1.12 1.97 -9.80; Si -4.38 -1.52 9.28; Si -3.36 -0.62 -9.84; Si 3.37 0.66 -9.84; Si 1.12 -3.25 -9.84; Si -1.12 3.29 -9.84; Si 4.68 1.13 9.28; Mo -3.38 1.98 -9.80; Si -3.39 -3.25 -9.84; Si 3.39 3.29 -9.84; Mo 4.63 3.72 9.33; Mo -5.63 -1.94 -9.80"}, "notes_on_the_results": {"doubts": ["In RPBE+D4, at the interface, the program questioned a state or an energy (dispersion_reference_change)."]}, "run_times": ["r²SCAN+rVV10 stresses of the perfect crystal, for its lattice, in our DFT code (3 atoms): 45 s on 16 vCPUs (AMD EPYC).", "relaxations with the learned potential PET-MAD, which propose the guest's sites, 3 runs (81 to 124 atoms): 104 to 242 s each on 16 vCPUs (AMD EPYC, Intel Xeon).", "r²SCAN+rVV10 relaxation in our DFT code, 25 runs (81 to 125 atoms): 59 to 762 s each on 8 vCPUs (AMD EPYC, Intel Xeon).", "r²SCAN+rVV10 single point, with a search for lower electronic states, in our DFT code, 10 runs (81 to 125 atoms): 212 to 1,282 s each on 8 vCPUs (AMD EPYC, Intel Xeon).", "rev-vdW-DF2 stresses of the perfect crystal, for its lattice, in our DFT code (3 atoms): 36 s on 16 vCPUs (Intel Xeon).", "rev-vdW-DF2 single point, with a search for lower electronic states, in our DFT code, 7 runs (81 to 125 atoms): 119 to 443 s each on 8 vCPUs (AMD EPYC, Intel Xeon).", "RPBE+D4 stresses of the perfect crystal, for its lattice, in our DFT code (3 atoms): 41 s on 16 vCPUs (AMD EPYC).", "RPBE+D4 single point, with a search for lower electronic states, in our DFT code, 5 runs (81 to 125 atoms): 101 to 525 s each on 8 vCPUs (AMD EPYC, Intel Xeon).", "r²SCAN+rVV10 single point, with a search for lower electronic states, in our DFT code, 3 runs (124 to 125 atoms): 34 to 55 s each on one H200.", "rev-vdW-DF2 single point, with a search for lower electronic states, in our DFT code, 2 runs (125 atoms): 19 to 23 s each on one H200.", "RPBE+D4 single point, with a search for lower electronic states, in our DFT code, 2 runs (125 atoms): 18 to 20 s each on one H200.", "r²SCAN relaxation in our DFT code (82 atoms): 51 s on 8 vCPUs (AMD EPYC).", "r²SCAN single point, with a search for lower electronic states, in our DFT code, 2 runs (81 to 82 atoms): 231 to 264 s each on 8 vCPUs (AMD EPYC).", "PBEsol stresses of the perfect crystal, for its lattice, in our DFT code (3 atoms): 20 s on 16 vCPUs (AMD EPYC).", "PBEsol single point, with a search for lower electronic states, in our DFT code, 2 runs (81 to 82 atoms): 141 to 161 s each on 8 vCPUs (AMD EPYC, Intel Xeon).", "RPBE stresses of the perfect crystal, for its lattice, in our DFT code (3 atoms): 19 s on 16 vCPUs (AMD EPYC).", "RPBE single point, with a search for lower electronic states, in our DFT code, 2 runs (81 to 82 atoms): 186 to 194 s each on 8 vCPUs (AMD EPYC, Intel Xeon).", "r²SCAN relaxation in our DFT code, 2 runs (433 atoms): 17 to 21 s each on one H100.", "r²SCAN single point, with a search for lower electronic states, in our DFT code, 3 runs (432 to 433 atoms): 51 to 92 s each on one H100.", "PBEsol single point, with a search for lower electronic states, in our DFT code, 3 runs (432 to 433 atoms): 25 to 34 s each on one H100.", "RPBE single point, with a search for lower electronic states, in our DFT code, 3 runs (432 to 433 atoms): 22 to 35 s each on one H100.", "rev-vdW-DF2 single point, with a search for lower electronic states, in our DFT code, 3 runs (432 to 433 atoms): 28 to 34 s each on one H100."]}